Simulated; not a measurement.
{"formula": "BaSrAg2Te2F2", "space_group": "P4mm", "property": "point defect", "of": {"defect": "F vacancy"}, "method": {"name": "DD-RSH-CAM supercell at one k-point, with the atoms held where r²SCAN left them after a search in PBEsol, and corrected for its size", "program": "VASP 6.6.1, with our DFT code for the band gap and the permittivities, and pydefect 0.10.1 for the correction", "known_error": "Seven anion vacancies' levels were 0.2 eV from measured ones on average."}, "notes": ["Charges from +1 to −1 were calculated, in a supercell of 48 atoms whose images lie 9.9 Å apart. There, at one mean-value k-point, away from Γ, VASP relaxed six defect structures with PBEsol, and then, with r²SCAN, the best at each charge that the defect held. A relaxation stops, often at its first step in the second functional, once it is predicted to gain under 4 meV more in the first or 8 meV in the second, and that gain is counted. One that runs out of steps may have up to 50 meV left. The size correction (after Kumagai and Oba) uses a static permittivity of 13.2 to 13.9 by axis.", "The remaining notes are on the crystal's structure and ground state.", "r²SCAN puts Cu's and Ag's filled d levels too high, so such a compound's gap is typically 0.6 to 1.1 eV too narrow, and can close.", "With spin–orbit coupling a gap in r²SCAN is usually too narrow, so it needn't be nearer the real one than the gap without."], "structure": {"cell": {"a": 4.439, "c": 9.715}, "sites": [["Ag", "2c", 0.5, 0, 0], ["Ba", "1a", 0, 0, 0.3634], ["Sr", "1b", 0.5, 0.5, 0.6436], ["Te", "1a", 0, 0, 0.8091], ["Te", "1b", 0.5, 0.5, 0.1925], ["F", "2c", 0.5, 0, 0.5159]], "relaxed_in": "r²SCAN", "starting_structure": "a calculated one from the Open Quantum Materials Database"}, "values": {"host_band_gap_eV": 2.86, "stable_charges": [1, 0, -1], "transition_levels": [{"charges": "+1/0", "above_valence_band_eV": 1.81, "below_conduction_band_eV": 1.05}, {"charges": "0/-1", "above_valence_band_eV": 2.8, "below_conduction_band_eV": 0.06}]}, "ground_state": {"method": "r²SCAN", "program": "our DFT code", "energy_above_hull_meV_per_atom": 7, "magnetic_order": "none"}, "notes_on_the_results": {"notes": ["VASP then ran DD-RSH-CAM on three of the defect's structures and on the perfect cell, with the atoms held. Those are the states that were stable in r²SCAN or might become so, and the hybrid hasn't tested any other charge. The valence-band top is the perfect cell's highest level, moved by r²SCAN's step from its k-point to the true top, and the gap of 2.9 eV is DD-RSH-CAM's by our DFT code. These values leave out spin–orbit coupling, which narrows the ground state's gap by 0.20 eV. DD-RSH-CAM's share of exact exchange falls from 100% at short range to 18% at long range, which is the inverse of the crystal's electronic permittivity, and is half way between at 0.4 Å.", "As the Fermi level rises through the gap, the defect's charge goes from +1 to 0, then −1. (+1/0) lies 1.81 eV above the valence-band top and 1.05 eV below the conduction-band bottom. (0/−1) lies 2.80 eV above the valence-band top and 0.06 eV below the conduction-band bottom.", "Counting from the valence-band top, the study from r²SCAN's energies, in HSE06's gap of 2.3 eV, has (+1/0) at 1.48 eV. That puts (+1/0) 0.81 eV below HSE06's conduction-band bottom.", "At a charge of +1, its 2 nearest Sr (at first 2.54 Å away) move about 0.25 Å outwards, and its 2 nearest Ba (at first 2.67 Å away) move about 0.1 Å outwards. At a charge of 0, with one unpaired electron and 66% of the atoms' spin on two Ba and two Sr, its 2 nearest Sr (at first 2.54 Å away) move about 0.1 Å outwards, and its 2 nearest Ba (at first 2.67 Å away) move about 0.05 Å outwards. At a charge of −1, its 2 nearest Sr (at first 2.54 Å away) move about 0.15 Å outwards, and its 2 nearest Ba (at first 2.67 Å away) move about 0.05 Å outwards.", "The level (0/−1) lies so near the conduction-band bottom that the charge −1 may not be stable. In our tests on seven alkali halides, DD-RSH-CAM's gap was within 0.45 eV of the measured one in five, and 0.8 and 1.3 eV too wide in the two fluorides. So this gap may be too wide, and levels may lie nearer one edge or both than is given."]}, "run_times": {"this_property": ["Our DFT code, r²SCAN DFPT permittivity and Born charges with their ground state (8 atoms, 72 k-points, 200-point k-mesh for the density and further k-points of its own for the field's response): 92 s on 4 vCPUs (AMD EPYC).", "Our DFT code, RPA@r²SCAN dielectric matrix at one q-point with its ground state (8 atoms, 4 k-points, 799 empty bands, 150 eV screening cutoff): 16 s on 16 vCPUs (AMD EPYC).", "Our DFT code, DD-RSH-CAM single point (8 atoms, 75 k-points): 49 s on 16 vCPUs (Intel Xeon).", "Our DFT code, DD-RSH-CAM's screened stand-in single point with band energies (8 atoms, 75 k-points, bands at 1 k-point): 43 s on 16 vCPUs (AMD EPYC).", "Our DFT code, r²SCAN single point (8 atoms, 75 k-points): 8 s on 4 vCPUs (AMD EPYC).", "Our DFT code, HSE06 single point with band energies (8 atoms, 75 k-points, bands at 1 k-point): 39 s on 16 vCPUs (AMD EPYC).", "Our DFT code, r²SCAN single point with band energies (8 atoms, 147 k-points, bands at 4 k-points): 11 s on 4 vCPUs (AMD EPYC).", "Our DFT code, r²SCAN DFPT Γ-point phonons, permittivity and Born charges with their ground state (8 atoms, 72 k-points, 200-point k-mesh for the density and further k-points of its own for the field's response): 34 s on 16 vCPUs (AMD EPYC).", "pydefect, finite-size charge corrections, 7 runs: 2 to 3 s each on 4 vCPUs, summing to 17 s.", "Its runs, timed or not, include those on the perfect crystal, and the semilocal search for the defect's structures."]}}